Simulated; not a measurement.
{"defect": "a vacancy of O", "passivant": "NH", "place": "0.1 Å into the amorphous SiO₂ from interface 1, the upper (001) face of Si under SiO₂", "stack": "HfO₂/SiO₂ on Si(001)", "series": ["the passivants of one O vacancy (at O99, a vacancy of O) in a stack of HfO₂/SiO₂ on Si(001), by the passivant", "NH, at the vacancy that O99 leaves in a stack of HfO₂/SiO₂ on Si(001), and in stacks of the same bonding, by the channel's share of Ge"], "model": "The clean cell has 289 atoms and is 10.9 × 10.9 Å in the plane. It repeats 16 Å of Si, 6 Å of amorphous SiO₂, 10 Å of amorphous HfO₂ and 6 Å of amorphous SiO₂, with no vacuum. The cell is a periodic stack of 16 Å of Si(001), at its own r²SCAN lattice in the plane, and 10 Å of amorphous HfO₂, of about 9.5 g/cm³, with 6 Å of amorphous SiO₂ between them on each side. The channel's two faces have 24 Si–O and 4 Si–H bonds, and 2 Si–Si between their own atoms. The film has just enough oxygen to close every shell. The learned potentials NEP89 and PET-MAD melted the film and cooled it over about 160 ps, with restraints that kept the faces' chosen bonds, the layers and a small dipole, and kept it from crystallising. It was chosen from several such quenches for a clean gap and a weak field in the channel, in r²SCAN. r²SCAN made and undid 24 defects in it, to let it settle, and relaxed its atoms and its period. A real interface has many local structures, and this is only one model.", "method": "Plane-wave PAW DFT in our DFT code, with waves that fade out about a cutoff of 510 eV and end at 561, the one k-point (¼, ¼, ¼) and 0.01 eV of Gaussian smearing. The meta-GGA r²SCAN and the screened hybrid HSE06 each relaxed all the atoms, at a fixed lattice. The learned potential PET-MAD, which knows no charge, relaxed 48 starts of the bare defect and 84 with the passivant, and proposed their forms. Rough neutral single points, and then the relaxed states' orbitals, suggested which charges could be stable with the Fermi level between about -1.6 and 2.7 eV on HSE06's scale below. No charge past ±4 was tried, nor past ±2 in a cell that differs from the clean one only by an O atom or an added H. r²SCAN relaxed the likeliest forms, and any that were built by rule, with the charge +2, 0, −1 or −2 when bare and 0 with the passivant. In each charge that the bare defect or the passivated one held, it also relaxed any new form among the lowest two that another learned potential found from those forms and 32 or more distortions. For the bare and the passivated defect that search had two rounds, whose starts and forms are counted together, repeats included. The second had more and other distortions, and handed up to twice as many forms to r²SCAN. HSE06 relaxed the lowest of them, and further starts. Each charge's lowest state was then solved again with a free spin and a search for lower electronic states. A charge counts only if it stays at the defect, and its periodic images are removed by this study's own solution of Komsa and Pasquarello's model for layered dielectrics. The single points are only of the charges that HSE06 holds. So small a cell can't show a shallow level. A layer's band edges are calculated apart, in the same functional on a k-mesh, and lined up by the potential at its inner atoms. They are the bulk material's, and lack a thin layer's confinement, though a monolayer's are those of the lone sheet. A crystal's have r²SCAN's shift from spin–orbit coupling, which nothing else has, and a glass's lie in the tails of its bands. No energy has vibrations or temperature.", "known_errors": "Against 10 measured activation energies of H₂'s reaction with dangling bonds and of the H's loss, with zero-point terms, HSE06 was 0.35 eV off on average (16% of their size). That missed our marks, but beat predicting no change between like cases. The others' mean misses were: HISS 0.36 eV (17%), r²SCAN 0.39 eV (18%). At the Si and Ge of a channel, its barriers counted from H₂ in the gas were on average 0.33 eV too low (21%), and its energies to free an H atom 0.48 eV too high (18%). Some of the measured barriers count from H₂ dissolved in the oxide, which could move that first error by 0.1 eV (6%) either way. Those are all in Si, SiGe, SiC or SiO₂, and no other material's, passivant's or step's energy was checked. r²SCAN's anharmonic X–H stretches were on average 2.6% from 12 measured ones, some of them on free surfaces. That failed our check, as it did no better between like cases than predicting no change. Against 10 measured levels of dangling bonds at Si and SiC under SiO₂, HSE06 was 0.58 eV off on average (28% of the gap). That failed our check, as it did no better between like cases than predicting no change. On Si its +1/0 levels were on average 0.31 eV too low (28%), and its 0/−1 levels 0.13 eV too high (12%). On SiC those of a C adatom over a second-layer C, which may not be the measured centre, were 2.01 eV too high (62%). Against 46 measured levels of main-group defects in bulk crystals, placed in the middle of such stacks' channels, HSE06 gave a value for 43, and was 0.13 eV off on average (7% of the gap). That missed our marks, but beat predicting no change between like cases. Against 24 measured levels of transition metals placed likewise, HSE06 was 0.18 eV off on average (13% of the gap). That passed our check. Against 9 measured levels in insulators, which are less surely assigned, HSE06 gave a value for 7, and was 0.54 eV off on average (8% of the insulator's calculated gap), mostly too low. That missed our marks, but beat predicting no change between like cases. Against 36 measured valence offsets at insulators, HSE06 was 0.73 eV off on average (36% of their size), mostly too low. That missed our marks, but beat predicting no change between like cases. HSE06's isotropic hyperfine couplings were a median of 22% from 9 measured ones. That missed our marks, but beat predicting no change between like cases. This stack's HSE06 barrier for holes from Si into amorphous SiO₂, as a mean over its interfaces, is 0.61 eV (14%) under the median of 4 laboratories' measurements. This stack's HSE06 barrier for holes from amorphous HfO₂ into amorphous SiO₂, as a mean over its interfaces, is 0.54 eV (53%) under the median of 2 laboratories' measurements. This stack's HSE06 barrier for electrons from the valence edge of Si into amorphous SiO₂, as a mean over its interfaces, is 0.63 eV (15%) under the median of 2 laboratories' measurements. A 4×4 k-mesh moved r²SCAN's formation energies of seven defects by up to 0.03 eV (about 1%) in a stack on Si that is 12 Å wide, and a Si vacancy's by 0.18 eV (about 5%) in one of 11 Å. The search for forms had one round unless the method says two, and it can miss a lower one, above all in a glass. After one round, a harder search put some charge over 0.1 eV lower in r²SCAN in 18 of 70 random defects, by 0.55 eV on average (19% of those formation energies) and up to 1.3. After two, a third round did so in 8 of 50 others, by 0.47 eV on average (23% of those formation energies) and up to 1.0. A state with fewer than two unpaired electrons had our DFT code's light search for lower electronic states, and its standard one lowered none of 180 such states. In 139 defects, VASP's r²SCAN levels on the same structures differed by 0.02 eV on average (0.8% of the first layer's HSE06 gap). In 73 cases drawn at random, a wider search from another seed found a passivated form over 0.1 eV lower in r²SCAN for 21, by up to 3.44 eV (74% of its binding energy). In 69 cases, VASP's r²SCAN binding energy on the same structures differed by 0.03 eV on average (0.5%).", "notes": ["Bare: In r²SCAN the search found a lower electronic state for charge −2, whose energy is given without a relaxation of its own.", "Bare: The defect may have further levels in its own layer's wider gap, since a charge whose orbital lies in the bands of Si can't be kept on it here.", "Bare: At a level outside the gap of Si, one of the two charges would in time give its carrier to those bands. It stays at the defect here, since this thin cell's gap is wider or its own atoms hold it.", "With the passivant: No other charge was run, as no form had an orbital at the defect that could take one in that range. This cell can't show a shallow level.", "With the passivant: The defect may have further levels in its own layer's wider gap, since a charge whose orbital lies in the bands of Si can't be kept on it here."], "conventions": "Edges, levels and orbitals count from each functional's own valence edge of Si, where that layer comes nearest to the bare defect. A built-in field makes that edge vary with depth, which moves any energy that changes the charge. A binding energy is what it takes to remove the passivant, and a reaction energy is negative where passivation gives energy off. An energy at an edge or at mid-gap has the Fermi level there in Si, and each defect in its lowest held charge. Atoms keep their numbers in the clean stack, added ones follow those, and z runs across the layers. Each near atom is at its periodic image nearest the defect, so a bond may cross the cell's edge. An IAO charge is an atom's charge in our DFT code's intrinsic atomic orbitals.", "band_edges_eV": {"HSE06": {"Si": {"valence": 0.0, "conduction": 1.13}, "amorphous SiO₂": {"valence": -3.95, "conduction": 3.52}, "amorphous HfO₂": {"valence": -3.2, "conduction": 2.36}}, "HISS": {"Si": {"valence": 0.0, "conduction": 1.41}, "amorphous SiO₂": {"valence": -4.44, "conduction": 4.1}, "amorphous HfO₂": {"valence": -3.63, "conduction": 2.73}}, "TASK": {"Si": {"valence": 0.0, "conduction": 1.0}, "amorphous SiO₂": {"valence": -3.72, "conduction": 4.77}, "amorphous HfO₂": {"valence": -2.93, "conduction": 2.39}}, "r²SCAN": {"Si": {"valence": 0.0, "conduction": 0.76}, "amorphous SiO₂": {"valence": -3.35, "conduction": 3.01}, "amorphous HfO₂": {"valence": -2.68, "conduction": 1.77}}, "G₀W₀ from HSE06, in the bulk crystal, on HSE06's scale, with no like correction to the defect's levels": {"known_error": "G₀W₀'s edges aren't shown to be better than the hybrids'. It has no vertex terms or vibrations, its gap of Si is 1.41 eV, or 26% over the 1.12 measured at room temperature, and a start from r²SCAN made seven crystals' gaps 6 to 15% narrower.", "Si": {"valence": -0.55, "conduction": 0.86}}}, "binding_energy_eV": {"against a free NH radical": {"with both in charge 0": {"HSE06": 5.23, "HISS": 5.36, "r²SCAN": 5.36}, "at the valence edge": {"HSE06": 5.23, "HISS": 5.36, "r²SCAN": 5.36}, "at mid-gap": {"HSE06": 5.23, "HISS": 5.36, "r²SCAN": 5.36}, "at the conduction edge": {"HSE06": 5.23, "HISS": 5.36, "r²SCAN": 5.36}}}, "reaction_energy_at_mid-gap_eV": {"exchanging atoms with N₂ molecules and H₂ molecules": {"HSE06": -1.76, "HISS": -2.06, "r²SCAN": -1.91}, "from NH₃, giving off H₂": {"HSE06": -0.65, "HISS": -0.83, "r²SCAN": -0.92}}, "effect on the gap of Si": {"bare, it is neutral across the gap; with the passivant, it is neutral across the gap": ["HSE06", "HISS", "r²SCAN"]}, "lowest_held_charges_as_the_Fermi_level_rises_through_that_gap": {"bare": {"HSE06": ["0"], "HISS": ["0"], "TASK": ["0"], "r²SCAN": ["0"]}, "passivated": {"HSE06": ["0"], "HISS": ["0"], "r²SCAN": ["0"]}}, "charge_transition_levels_eV": {"bare": {"0/−1, which are never the lowest together in HSE06": {"HSE06": 3.13, "HISS": 3.49, "TASK": 3.34}, "0/−2": {"HSE06": 2.32, "HISS": 2.69, "TASK": 2.38, "r²SCAN": 1.96}, "−1/−2, which are never the lowest together in HSE06": {"HSE06": 1.5, "HISS": 1.89, "TASK": 1.41}}, "passivated": "No deep level was found."}, "agreement_of_the_functionals": {"spread_of_the_binding_energy_at_mid-gap": "0.13 eV, or 2% of HSE06's binding energy", "all_give_the_reaction_with_the_elements_one_sign": true, "all_give_one_effect_on_the_gap": true}, "bare_at_mid-gap_in_HSE06": [{"charge": "0", "net_spin_moment_mu_B": 0, "atoms": [{"atom": "Si96", "bonds_angstrom": {"O107": 1.678, "Si88": 2.386, "Si87": 2.438, "Si95": 2.489}, "bond_angles_degrees": [97.6, 102.7, 105.7, 110.9, 114.8, 123.1], "iao_charge": 0.56, "iao_charge_in_the_clean_stack": 1.08}, {"atom": "Si95", "bonds_angstrom": {"O106": 1.649, "Si84": 2.371, "Si85": 2.403, "Si96": 2.489}, "bond_angles_degrees": [103.1, 103.6, 108.7, 110.1, 112.8, 118.6], "iao_charge": 0.56, "iao_charge_in_the_clean_stack": 1.08}], "distances_across_the_defect_angstrom": {"Si96–Si95": 2.49}, "new_bonds_angstrom": {"Si95–Si96": 2.49}, "largest_move_of_a_host_atom_angstrom": {"within 5 Å": 0.42, "beyond": 0.12}, "included_correction_for_periodic_images_eV": 0.0}], "passivated_in_HSE06": [{"charge": "0", "net_spin_moment_mu_B": 0, "atoms": [{"atom": "N290", "bonds_angstrom": {"H291": 1.014, "Si96": 1.715, "Si95": 1.719}, "bond_angles_degrees": [109.2, 109.2, 140.3], "iao_charge": -1.04}, {"atom": "H291", "bonds_angstrom": {"N290": 1.014}, "iao_charge": 0.32}], "new_bonds_angstrom": {"Si95–N290": 1.72, "Si96–N290": 1.72, "N290–H291": 1.01}, "largest_move_of_a_host_atom_angstrom": {"within 5 Å": 0.12, "beyond": 0.05}, "included_correction_for_periodic_images_eV": 0.0, "near_atoms_angstrom": {"N290": [0.1, -0.08, -0.49], "H291": [-0.1, 0.08, 0.49], "Si96": [1.35, 0.98, -1.0], "Si95": [-1.09, -1.13, -1.15], "O106": [-1.88, -1.56, 0.23], "O107": [2.07, 1.3, 0.47], "O169": [-1.01, -1.32, 2.79], "Si160": [-1.66, -2.27, 1.65], "Si175": [2.91, 0.67, 1.71], "Si87": [0.11, 2.6, -2.34], "O129": [3.1, -0.93, 1.5], "Si84": [-2.67, 0.02, -2.44], "Si85": [0.09, -2.74, -2.46], "O220": [-0.51, -3.38, 1.45], "Si88": [2.79, -0.07, -2.55], "O242": [2.12, 0.91, 3.14], "O97": [2.92, -2.8, -0.82], "Si79": [-1.23, 1.29, -3.84], "Si80": [1.41, -1.42, -3.92]}}], "hydrogen's_vibrations_in_r²SCAN": {"charge": "0", "stretches_with_only_that_bond's_atoms_moving_per_cm": [{"bond": "N290–H291", "length_angstrom": 1.017, "with_H": {"harmonic": 3493, "anharmonic_fundamental": 3348}, "with_D": {"harmonic": 2553, "anharmonic_fundamental": 2474}}]}, "higher_forms_with_the_passivant": {"charge 0": {"r²SCAN": [{"eV_higher": 0.79, "net_spin_moment_mu_B": 0, "new_bonds_angstrom": {"Si85–N290": 1.81, "Si95–N290": 1.73, "Si95–H291": 1.5, "Si96–N290": 1.8}, "broken_bonds_angstrom": {"Si85–Si95": 3.11}}, {"eV_higher": 1.02, "net_spin_moment_mu_B": 0, "new_bonds_angstrom": {"Si87–O107": 1.67, "Si95–N290": 1.74, "Si96–Si175": 2.49, "Si96–N290": 1.73, "N290–H291": 1.02}, "broken_bonds_angstrom": {"Si87–Si96": 3.08, "O107–Si175": 3.67}}, {"eV_higher": 2.06, "net_spin_moment_mu_B": 0, "new_bonds_angstrom": {"Si95–N290": 1.66, "Si96–N290": 1.64, "O107–H291": 1.02}}]}}, "run_times": ["r²SCAN relaxation in our DFT code, 13 runs (288 to 289 atoms): 105 to 1,275 s each on 16 vCPUs (AMD EPYC, Intel Xeon).", "search of the defect's forms with the learned potential PET-MAD, 4 runs (288 to 290 atoms): 299 to 907 s each on 16 vCPUs (AMD EPYC, Intel Xeon).", "r²SCAN single point with a search for lower states in our DFT code, 3 runs (288 to 289 atoms): 184 to 1,424 s each on 32 vCPUs (AMD EPYC).", "r²SCAN rough single points on the proposed forms in our DFT code, 10 runs (288 to 290 atoms): 48 to 296 s each on 16 vCPUs (AMD EPYC, Intel Xeon, Intel Xeon 6975P-C).", "relaxations with a learned potential, and not DFT, 6 runs (288 to 290 atoms): 7 to 17 s each on one shared H100.", "HSE06 relaxation in our DFT code (289 atoms): 481 s on 32 vCPUs (AMD EPYC).", "HSE06 single point with a search for lower states in our DFT code, 2 runs (289 to 290 atoms): 74 to 76 s each on one H100.", "HSE06 relaxation in our DFT code, 3 runs (288 atoms): 22 to 53 s each on one H200.", "HSE06 single point with a search for lower states in our DFT code, 3 runs (288 atoms): 65 to 72 s each on one H200.", "HISS single point with a search for lower states in our DFT code, 4 runs (288 to 289 atoms): 81 to 100 s each on one H200.", "TASK single point with a search for lower states in our DFT code, 4 runs (288 to 289 atoms): 215 to 603 s each on 32 vCPUs (AMD EPYC, Intel Xeon).", "r²SCAN relaxation in our DFT code, 9 runs (290 atoms): 16 to 31 s each on one H100.", "r²SCAN single point with a search for lower states in our DFT code (290 atoms): 30 s on one H100.", "HSE06 relaxation in our DFT code (290 atoms): 24 s on one H100.", "HISS single point with a search for lower states in our DFT code (290 atoms): 138 s on one H100.", "r²SCAN displacements of hydrogen in our DFT code (290 atoms): 832 s on 16 vCPUs (AMD EPYC 9755)."]}